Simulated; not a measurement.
{"film": "Mo", "face": "Mo(321)", "precursor": "MoOCl4", "co_reactants": ["SiH4"], "about": "A calculated cycle of thermal atomic layer deposition (ALD), in growth on one face of the film itself, so it says nothing of nucleation on another material. Its values are calculated, and use a measurement only where they say so. The precursor and the process may never have been tried, and volatility wasn't calculated. * marks an adsorbed species, (g) a gas and (s) a solid. Formulas show which atoms are joined, and no multiple bonds.", "caveat": "In rev-vdW-DF2's tests of this slab with Cl, CO and an adatom, a finer k-mesh than the energies' moved an energy of adsorption by up to 0.02 eV (0.9%), a wider cell (where the site was the same) by 0.010 eV (0.5%), and more held layers by 0.007 eV (0.4%), where the percentages are of those energies' mean size.", "series": ["Thermal ALD on Mo(321) with SiH4, in which the metal's precursor changes", "Thermal ALD on Mo(321) from MoOCl4, in which the co-reactant changes", "Thermal ALD from MoOCl4 and SiH4, in which the film or its face changes"], "conditions": "MoOCl4 at 10 Pa for 2 s, then SiH4 at 100 Pa for 10 s, each followed by 5 s in vacuum.", "method": {"slab": "The slab was cut from the crystal at rev-vdW-DF2's lattice (a = 3.149 Å), and is 8.2 Å thick, with its lowest 45% of atoms held. It has narrow (110) terraces, between close-packed steps.", "dft": "Plane-wave PAW DFT in our DFT code. Each adsorbed fragment and each step was calculated alone on a slab about 11 to 14 Å wide. Learned potentials proposed poses and paths, and rev-vdW-DF2 gave the structures and the adsorbates' harmonic vibrations. r²SCAN+rVV10, optB88-vdW and RPBE are single points on those. optB88-vdW is close kin to rev-vdW-DF2, so their agreement shows little. RPBE has no dispersion, and can leave a molecule unbound on those structures, which acts as a false barrier to its landing, so its kinetics means little for bulky precursors.", "network": "The steps were listed by rule: the loss of each ligand, the scissions of small fragments, chosen transfers of H and of ligands, and the ways to volatile products. A step outside that list may be faster. A metal complex or silane that any of our cycles doses is taken only in the pose in which it lands, even where a step makes it on the face. Some have a form that is lower by 0.2 to about 2 eV, so such a step can be far too slow.", "rates": "Harmonic transition-state theory, on the adsorbates' own modes less a saddle's lowest, with those under 50 cm⁻¹ raised to that, and ideal gases with their full entropy. There's no tunnelling, and equivalent paths count once. Diffusion and a molecule's landing in its adsorbed state are assumed to have no barrier. An atom joins or leaves a solid, with no barrier, as a bare adatom. On a flat face a lone one usually lies well above the solid, so the last ligand may leave more easily at a real step or island. A metal atom can also do so with one of the face's O, as at a kink, and in a further run with one halogen. Either can give etching, which may or may not be real. Where DFT's layers of a compound film's own elements, or of Al or Zn, gather into islands, atoms also pass straight between those and the solids, which can speed etching as well as growth, though a step's values are a lone adatom's. Other atoms first have to leave theirs.", "simulation": "Our own mean-field rate equations, with 15 sites a nm² and nothing fitted to measurements, ran from the clean face for up to 100 cycles. Residues can go on building up for thousands, so even a growth that isn't marked as still changing may later fall, or stop. By-products never return, one with a metal, Si or B but no C or H leaves no faster than its vapour pressure in that functional allows (where it isn't also a reactant, and the calculated solids and 100 Pa of O2 can make it up; RPBE's is often many powers of ten above the others', and can give false etching), and the face keeps its structure. In a cycle, residues stay on top and block the face, and a solid that their chemical potentials favour is only noted. The precursor was also run by itself, on the steps that all its cycles on this face share, and once more with its metal's carbides, nitrides, oxides and phosphides free to grow and one atomic layer of the film within reach. Any carbon of its own can also become graphite, with no barrier, in a third such run, and in no other. In those three its own O, and its N except on a nitride, are crowded as its other fragments are. No other solid has a surface of its own, so the model can miss the growth of an oxide that ends a real window. The cycles ended sooner only where they repeated exactly, or were very slow to integrate. Any others are marked as still changing if their deposit varied by over 5% plus 0.005 atoms a nm² in the last 30, unless they swing. A swing's mean can depend on the time steps. Si or B that nothing takes up stays adsorbed, so its dose limits itself by assumption. Bare foreign adatoms that are under 1e-20 a site name no solid, unless the face also holds islands of them, or bare carbon chains.", "crowding": "A fragment's binding weakens as in DFT's layers of it, or of one with the same two or more atoms other than H, and steeply beyond the densest, which a small cell can make too sharp for a large ligand. Any other, and NH3, is raised by the layer's spreading pressure times its van der Waals footprint, and if it's volatile by at most its binding. Any attraction in DFT's layers is left out, unless single atoms gather into islands. A gas with a calculated vapour pressure counts as volatile above 1e-4 Pa, a sharp switch that can itself start or stop the growth. Only this cycle's own layers lend their curves, so another cycle on this face may crowd the same fragment differently. A molecule that may lie on top of the layer takes almost no room, so one that evaporates slowly can pile up past a layer. A metal complex's saddle is raised as its reactants are, and any other by the mean of its two sides. There are no hydrogen bonds between unlike species, so NH3 and H2O are hindered too much. In 5678 of our rev-vdW-DF2 calculations of a fragment or a saddle in a layer of another, made after this rule was chosen, the mean rise was 0.52 eV, and 0.80 eV by this rule, whose mean error was 0.50 eV (77% of the rises' mean size). 40% of those layers were of O, CO, Cl or F, and 75% on pure metals. A full layer can jam, since a step's products need their whole size in it, which can give a false lack of growth. Growth can be very sensitive to those sizes: making one residue 7% smaller cut one cycle's a hundredfold, and giving fragments that differ only in H their own sizes, in place of one, moved some onsets by over 200 K, in several functionals alike. The model also assumes that H crowds only H, that bare metal atoms crowd only each other, that a co-reactant's own O, N, halogen, Si, B, Al or Zn species crowd only each other (but for O beside a halide or oxide precursor), and that all the rest crowd each other. In DFT's layers those groups do crowd each other. The assumption stands in for a real layer's defects and for reactions on top of it, so the groups' amounts can add up to more than a real face holds. One further run has a single group."}, "checks_against_measurements": ["This model missed our pass mark against published processes (70% of each outcome right, and temperatures within 50 K, better than guessing their median and 75% in order). So did an earlier version, whose cases guided its changes. It ran at its own doses, on flat faces, and is fitted to no case, but wasn't built blind to any. Growth counted, self-limited or not, at any temperature that the paper tried, unless one foreign solid stayed favoured. The figures are rev-vdW-DF2's. Its new cases are too few for a pass. Of 6 processes that grew the metal, it grew it in 3, but all of those are just old cases with one more dose. In 6 that grew an oxide or a nitride, it grew no metal, but nothing else either. For 7 precursors, its temperatures of decomposition were a mean 219 K from the published ones (42% of the absolute temperature; +162 K with its sign), or 120 K (23%; +40 K) if their carbon can become graphite, against 85 K for guessing their median. Many of the published ones are only upper bounds, and one is disputed. On the old cases, which are no test of the changes, it grew the metal in 19 of the 24 that did (RPBE in 4, and rev-vdW-DF2 in 2 if every adsorbate crowds every other), and wrongly in 3 of the 11 that didn't. It was off by 78 K (16%; +58 K) in 18 lowest reported temperatures of growth, against 47 K for guessing, and by 267 K (50%; +255 K) in 8 of decomposition, or 126 K (24%; +37 K) with graphite, against 86 K. Temperatures outside 50 to 650 °C count as those ends, and without graphite 9 of the 15 precursors didn't decompose below 650 °C. Most of the processes that grew the metal burn the ligands of Ru, Rh or Ir, and none confirms the model's growth from a chloride, or of a silicide or an aluminide.", "Against the tabulated enthalpies of 26 whole reactions of 12 precursors (halides, carbonyls and RuO₄), for each molecule of precursor, the mean absolute error was 1.57 eV (47% of the mean size) in rev-vdW-DF2, 1.59 (47%) in r²SCAN+rVV10, 1.94 (57%) in optB88-vdW and 1.76 (52%) in RPBE. Every one was too far uphill in every method, so the methods' spread doesn't show this error. VASP repeated three of them in all but RPBE, and was a further 0.05 to 0.36 eV uphill (2% to 13% of the error). In rev-vdW-DF2, 93 differences between them of over 0.3 eV (5.1 on average) were 15% off, and 95% had the right sign. So rev-vdW-DF2 missed our pass mark (0.5 eV and 15%). For 3 that burn two precursors' ligands, the mean absolute error was 5.53 eV (8.9% of the mean size) in rev-vdW-DF2, 4.46 (7.1%) in r²SCAN+rVV10, 5.67 (9.1%) in optB88-vdW and 4.88 (7.8%) in RPBE. So rev-vdW-DF2 missed our pass mark (the same).", "Against 15 barriers of small molecules on Ru, Rh, Ir and NiAl, derived from measurements (three are those of functionals that match molecular beams, one of them RPBE), the mean absolute error was 0.41 eV (46% of the mean size) in rev-vdW-DF2, 0.50 (55%) in r²SCAN+rVV10, 0.35 (39%) in optB88-vdW and 0.16 (18%) in RPBE. On average rev-vdW-DF2 put the 7 from the gas 0.56 eV (77%) too low, the 5 splittings on the surface 0.29 eV (31%) too low and the 3 recombinations 0.28 eV (22%) too high. In rev-vdW-DF2, 29 differences between them of over 0.2 eV (0.87 on average) were 58% off, and 86% had the right sign. So rev-vdW-DF2 missed our pass mark (0.2 eV and 25%, with differences under 50% off and 85% right in sign). RPBE met it. Trends between faces are barely tested. No measured case had a halogen, a precursor or a large ligand, or was on Mo or a silicide.", "Against 9 binding energies of H, O and small molecules on Ru, Rh and Ir, derived from measurements, the mean absolute error was 0.33 eV (29% of the mean size) in rev-vdW-DF2, 0.49 (43%) in r²SCAN+rVV10, 0.33 (29%) in optB88-vdW and 0.29 (25%) in RPBE. In rev-vdW-DF2, all of them were too strong. RPBE's error is mostly that of NH₃ and two alkanes, which it binds too weakly or not at all. In rev-vdW-DF2, 7 differences between them of over 0.2 eV (0.61 on average) were 25% off, and 100% had the right sign. So rev-vdW-DF2 missed our pass mark (0.2 eV and 25%, with differences under 50% off and 85% right in sign). Trends between faces are barely tested. No measured case had a halogen, a precursor or a large ligand, or was on Mo or a compound."], "this_network": {"fragments": 45, "steps": {"with a saddle": 45, "with no saddle on their lowest proposed path": 9, "with an estimated top": 10, "dropped, since a fragment of theirs falls apart by itself": 5}, "layers": 8}, "how_steps_are_given": "Each functional's list is the reaction energy and the barrier (electronic, in eV), and log10 of the rate constant per second at 200, 300 and 400 °C. All are for the bare face, and count from reactants that lie apart, so crowding changes them. A rate is the constant times each reactant's coverage, and a landing's is for one site at its dose's pressure. The bonds and the prefactor are rev-vdW-DF2's, and the prefactor goes with the electronic barrier at 300 °C. The lists of fastest steps rank only scissions, chosen transfers and desorption, and not additions or most other reverse steps, which may be faster.", "cycle": {"simulation": "rev-vdW-DF2's at 400 °C", "outcome": "no growth of Mo, with solid SiO2 favoured", "route": "A closed route for one unit of film, which doesn't run at any useful rate. It's pieced together from the commonest steps in any of that simulation's cycles, with a preference for taking up a co-reactant and for ordinary by-products.", "net": {"reaction": "MoOCl4(g) + 2 SiH4(g) → Mo(s) + 2 SiCl2(g) + 4 H2(g) + 1/2 O2(g)", "electronic energy, and free energy at 200, 300 and 400 °C with each gas at 1 bar, in eV": {"rev-vdW-DF2": [2.82, 0.39, -0.07, -0.54], "r²SCAN+rVV10": [3.34, 0.91, 0.44, -0.02], "optB88-vdW": [3.04, 0.6, 0.14, -0.33], "RPBE": [2.88, 0.44, -0.02, -0.49]}, "agreement": "The functionals disagree on the sign at 300 °C, where they differ by up to 0.51 eV, or 304% of its mean size.", "by_other_methods": {"about": "Enthalpy at 298 K, partly from measurement. The gases and the solid's free atoms are in each method, in Gaussians, with rev-vdW-DF2's vibrations. The atoms condense by their elements' measured enthalpies of sublimation (CRC Handbook, 2000), and a compound forms from its elements in rev-vdW-DF2. It has no spin–orbit coupling, whose lowering of a heavy atom would put deposition further downhill. No rate or simulation uses it. Against the tabulated enthalpies of 12 reductions of gaseous halides and oxides by H₂, the mean absolute error was 0.46 eV (20% of the mean size) in ωB97M-V, 0.55 (23%) in ωB97M(2) and 0.35 (15%) in CCSD(T). So ωB97M-V missed our pass mark (0.5 eV and 15%). On the 26 reactions by which the slabs' methods were checked, the mean absolute error was 0.72 eV (21% of the mean size) in ωB97M-V, 0.85 (25%) in ωB97M(2) and 0.32 (9.4%) in CCSD(T). On the 3 that burn ligands, the mean absolute error was 1.68 eV (2.7% of the mean size) in ωB97M-V, 1.68 (2.7%) in ωB97M(2) and 0.32 (2.1%) in CCSD(T) (on the 1 that gave a value). No scored case had Rh or Ir.", "enthalpy_at_25_°C_eV": {"CCSD(T)": 1.57, "ωB97M-V": 0.91, "ωB97M(2)": 1.99}}}, "doses": [{"dose": "MoOCl4", "sum": "MoOCl4(g) + 2 Si* → Mo(s) + 2 SiCl2(g) + O*", "steps": [{"step": "MoOCl4(g) → MoOCl4*", "rev-vdW-DF2": [-6.87, 0.0, 3.7, 3.7, 3.6], "r²SCAN+rVV10": [-7.59, 0.0, 3.7, 3.7, 3.6], "optB88-vdW": [-6.79, 0.0, 3.7, 3.7, 3.6], "RPBE": [-4.65, 0.0, 3.7, 3.7, 3.6]}, {"step": "MoOCl4* → MoOCl3* + Cl*, with no saddle by assumption", "note": "Many starts of MoOCl4* fell apart as they relaxed on the learned potential PET-MAD, so the simulation lets it split and rejoin with no saddle, beside any path that has one. DFT didn't test that.", "reaction_energy_eV": {"rev-vdW-DF2": -1.63, "r²SCAN+rVV10": -1.78, "optB88-vdW": -1.64, "RPBE": -1.75}}, {"step": "MoOCl3* → MoOCl* + 2 Cl*, with no saddle by assumption", "note": "Many starts of MoOCl3* fell apart as they relaxed on the learned potential PET-MAD, so the simulation lets it split and rejoin with no saddle, beside any path that has one. DFT didn't test that.", "reaction_energy_eV": {"rev-vdW-DF2": -1.45, "r²SCAN+rVV10": -1.51, "optB88-vdW": -1.47, "RPBE": -1.83}}, {"step": "MoOCl* → MoO* + Cl*", "rev-vdW-DF2": [-0.42, 0.11, 11.3, 11.5, 11.7], "r²SCAN+rVV10": [-0.52, 0.06, 11.9, 12.0, 12.0], "optB88-vdW": [-0.42, 0.13, 11.1, 11.4, 11.5], "RPBE": [-0.53, 0.13, 11.1, 11.3, 11.5], "bonds_at_the_saddle": "Mo–Cl 2.94 Å", "log10_prefactor": 12.5}, {"step": "MoO* → Mo(s) + O*, as at a kink, with no saddle by assumption", "reaction_energy_eV": {"rev-vdW-DF2": -0.34, "r²SCAN+rVV10": -0.37, "optB88-vdW": -0.3, "RPBE": -0.28}}, {"step": "2 Cl* + Si* → SiCl2(g)", "times": "2", "note": "No minimum was found for SiCl2*, whose pieces stand for it.", "rev-vdW-DF2": [6.45, 6.45, -50.6, -38.8, -30.5], "r²SCAN+rVV10": [7.23, 7.23, -58.9, -45.7, -36.4], "optB88-vdW": [6.33, 6.33, -49.3, -37.8, -29.7], "RPBE": [5.57, 5.57, -41.2, -31.1, -24.0], "log10_prefactor": 17.9}]}, {"dose": "SiH4", "sum": "2 SiH4(g) + O* → 4 H2(g) + 1/2 O2(g) + 2 Si*", "steps": [{"step": "SiH4(g) → SiH2* + 2 H*", "times": "2", "note": "No minimum was found for SiH4*, whose pieces stand for it.", "rev-vdW-DF2": [-3.66, 0.0, 5.2, 5.1, 5.1], "r²SCAN+rVV10": [-4.16, 0.0, 5.2, 5.1, 5.1], "optB88-vdW": [-3.45, 0.0, 5.2, 5.1, 5.1], "RPBE": [-3.06, 0.0, 5.2, 5.1, 5.1]}, {"step": "SiH2* → SiH* + H*", "times": "2", "rev-vdW-DF2": [-0.53, 11.2, 11.5, 11.7], "r²SCAN+rVV10": [-0.58, 0.17, 11.3, 11.6, 11.8], "optB88-vdW": [-0.51, 0.2, 10.9, 11.3, 11.5], "RPBE": [-0.49, 0.23, 10.7, 11.1, 11.4], "bonds_at_the_saddle": "Si–H 1.54 Å", "log10_prefactor": 13.1}, {"step": "SiH* → Si* + H*", "times": "2", "rev-vdW-DF2": [-0.68, 0.03, 12.9, 12.9, 12.9], "r²SCAN+rVV10": [-0.74, 0.04, 12.7, 12.8, 12.8], "optB88-vdW": [-0.7, 0.03, 12.8, 12.9, 12.9], "RPBE": [-0.71, 0.03, 12.9, 12.9, 13.0], "bonds_at_the_saddle": "Si–H 1.81 Å", "log10_prefactor": 13.2}, {"step": "2 H* → H2*", "times": "4", "rev-vdW-DF2": [1.09, 1.13, 1.6, 3.8, 5.3], "r²SCAN+rVV10": [1.22, 1.23, 0.1, 2.6, 4.3], "optB88-vdW": [1.1, 1.15, 1.4, 3.6, 5.1], "RPBE": [1.1, 1.13, 1.5, 3.7, 5.2], "bonds_at_the_saddle": "H–H 1.11 Å", "log10_prefactor": 13.7}, {"step": "H2* → H2(g)", "times": "4", "rev-vdW-DF2": [0.44, 0.44, 10.3, 11.0, 11.5], "r²SCAN+rVV10": [0.57, 0.57, 8.9, 9.9, 10.5], "optB88-vdW": [0.41, 0.41, 10.6, 11.3, 11.8], "RPBE": [0.27, 0.27, 12.1, 12.5, 12.8], "log10_prefactor": 14.9}, {"step": "2 O* → O2*, with no saddle by assumption", "times": "1/2", "note": "Many starts of O2* fell apart as they relaxed on the learned potential PET-MAD, so the simulation lets it split and rejoin with no saddle, beside any path that has one. DFT didn't test that.", "reaction_energy_eV": {"rev-vdW-DF2": 4.68, "r²SCAN+rVV10": 4.94, "optB88-vdW": 4.68, "RPBE": 4.44}}, {"step": "O2* → O2(g)", "times": "1/2", "rev-vdW-DF2": [3.82, 3.82, -23.7, -16.7, -11.8], "r²SCAN+rVV10": [3.92, 3.92, -24.7, -17.6, -12.6], "optB88-vdW": [3.86, 3.86, -24.1, -17.1, -12.1], "RPBE": [3.13, 3.13, -16.4, -10.7, -6.7], "log10_prefactor": 16.9}]}]}, "competing_reactions": {"fastest_steps_of_each_reactant_and_ligand": {"MoOCl4*": [{"step": "MoOCl4* → MoOCl3* + Cl*", "note": "In DFT further bonds parted beyond its top.", "rev-vdW-DF2": [-1.63, 0.08, 12.0, 12.1, 12.2], "r²SCAN+rVV10": [-1.78, 0.06, 12.2, 12.3, 12.4], "optB88-vdW": [-1.64, 0.08, 12.0, 12.1, 12.2], "RPBE": [-1.75, 0.05, 12.2, 12.3, 12.4], "bonds_at_the_saddle": "Mo–Cl 2.98 Å", "log10_prefactor": 12.8}, {"step": "MoOCl4* + Si* → MoOCl3* + SiCl*", "note": "Its top isn't a converged saddle, but is held where a learned potential's was. In DFT further bonds parted beyond its top.", "rev-vdW-DF2": [-0.23, 0.24, 9.8, 10.2, 10.6], "r²SCAN+rVV10": [-0.26, 0.3, 9.2, 9.8, 10.2], "optB88-vdW": [-0.24, 0.28, 9.4, 10.0, 10.3], "RPBE": [-0.49, 0.39, 8.2, 8.9, 9.5], "log10_prefactor": 12.4}, {"step": "MoOCl4* → MoCl4* + O*", "note": "Its top isn't a converged saddle, but is held where a learned potential's was. In DFT further bonds parted beyond its top.", "rev-vdW-DF2": [-0.59, 0.28, 9.6, 10.1, 10.5], "r²SCAN+rVV10": [-0.71, 0.32, 9.2, 9.8, 10.2], "optB88-vdW": [-0.64, 0.26, 9.8, 10.2, 10.6], "RPBE": [-0.64, 10.7, 11.0, 11.2], "log10_prefactor": 12.6}, {"step": "MoOCl4* → MoOCl4(g)", "rev-vdW-DF2": [6.87, 6.87, -54.7, -42.1, -33.3], "r²SCAN+rVV10": [7.59, 7.59, -62.4, -48.5, -38.7], "optB88-vdW": [6.79, 6.79, -53.9, -41.4, -32.7], "RPBE": [4.65, 4.65, -31.1, -22.6, -16.7], "log10_prefactor": 18.3}]}, "the_precursor_alone": {"about": "One dose and purge of the precursor on the clean face at 400 °C, in rev-vdW-DF2's simulation.", "gases_given_off_less_taken_up_per_nm2": {"MoOCl4(g)": -270, "MoOCl3(g)": 250, "Cl2(g)": 130, "MoCl4(g)": 17, "MoO2Cl2(g)": 0.084}, "left_on_each_nm2": {"O*": 19}, "doubt": "For its gases to leave at 400 °C, the model's crowding has to weaken their binding: MoOCl3's by at least 3.7 eV, Cl2's by at least 4.3 eV and MoCl4's by at least 3.4 eV. On a real face they may stay, or react in another way.", "one_of_its_routes": "MoOCl4(g) → MoOCl3(g) + 1/2 Cl2(g)", "steps": [{"step": "MoOCl4(g) → MoOCl4*", "values": "as above"}, {"step": "MoOCl4* → MoOCl3* + Cl*, with no saddle by assumption", "values": "as above"}, {"step": "MoOCl3* → MoOCl3(g)", "rev-vdW-DF2": [6.45, 6.45, -48.6, -36.8, -28.6], "r²SCAN+rVV10": [6.96, 6.96, -54.1, -41.3, -32.4], "optB88-vdW": [6.35, 6.35, -47.6, -36.0, -27.8], "RPBE": [4.37, 4.37, -26.4, -18.5, -13.0], "log10_prefactor": 19.9}, {"step": "2 Cl* → Cl2(g)", "times": "1/2", "note": "No minimum was found for Cl2*, whose pieces stand for it.", "rev-vdW-DF2": [6.57, 6.57, -53.7, -41.7, -33.2], "r²SCAN+rVV10": [7.18, 7.18, -60.2, -47.0, -37.8], "optB88-vdW": [6.62, 6.62, -54.3, -42.1, -33.6], "RPBE": [5.96, 5.96, -47.2, -36.3, -28.6], "log10_prefactor": 16.1}]}, "by_thermodynamics": {"about": "Each reactant's most favourable overall reaction by itself or with the film, whatever its rate, among the calculated solids and this network's gases, by rev-vdW-DF2's free energy at 300 °C.", "MoOCl4": {"reaction": "3/2 Mo(s) + MoOCl4(g) → 2 MoCl2(s) + 1/2 MoO2(s)", "electronic energy, and free energy at 200, 300 and 400 °C with each gas at 1 bar, in eV": {"rev-vdW-DF2": [-2.94, -1.76, -1.53, -1.3], "r²SCAN+rVV10": [-3.42, -2.24, -2.01, -1.78], "optB88-vdW": [-3.24, -2.06, -1.83, -1.6], "RPBE": [-1.34, -0.16, 0.08, 0.31]}, "agreement": "The functionals disagree on the sign at 300 °C, where they differ by up to 2.09 eV, or 153% of its mean size."}, "SiH4": {"reaction": "3 Mo(s) + SiH4(g) → Mo3Si(s) + 2 H2(g)", "electronic energy, and free energy at 200, 300 and 400 °C with each gas at 1 bar, in eV": {"rev-vdW-DF2": [-1.44, -1.94, -2.03, -2.13], "r²SCAN+rVV10": [-1.55, -2.05, -2.14, -2.23], "optB88-vdW": [-1.19, -1.69, -1.78, -1.88], "RPBE": [-1.24, -1.74, -1.83, -1.93]}, "agreement": "The functionals agree on the sign at 300 °C, where they differ by up to 0.36 eV, or 19% of its mean size."}}, "decomposition_in_the_gas": {"method": "Single points in Gaussian bases in our DFT code, on PBE0-D3(BJ) structures, for the single steps that a search with the learned potential OrbMol-v2 found likeliest. Saddles have transition-state theory's rates, and bonds that break without one a ceiling, from rejoining at every collision. The rates are for 10 Pa of the vapour in 100 Pa of N2, and are forward ones alone, so less is lost where the products rejoin. Surfaces, chains and routes of several steps aren't counted, and can be far faster. Against 5 measured rates of silanes' and aluminium alkyls' eliminations at high pressure, the rates were off by a mean factor of 18.1 in ωB97M-V, 19.8 in PBE0-D3(BJ) and 86.0 in r²SCAN-D4. As free-energy barriers, in ωB97M-V, 8 differences between them of over 0.2 eV (0.68 on average) were 29% off, and 100% had the right sign. So ωB97M-V missed our pass mark (tenfold, with differences under 50% off and 85% right in sign). No transition metal's rate was checked, nor the slowing at low pressure. These rates aren't in the simulation.", "MoOCl4": {"fastest_at_400_°C": "MoOCl4 → MoOCl3 + Cl", "log10 of a ceiling on the calculated channels' forward rate per second at 200, 300 and 400 °C": {"ωB97M-V": [-3.8, -0.9, 1.0], "PBE0-D3(BJ)": [-5.6, -2.3, -0.1], "r²SCAN-D4": [-8.2, -4.3, -1.8], "ωB97M(2)": [-5.7, -2.4, -0.2], "CCSD(T)": [-4.7, -1.6, 0.4]}}, "SiH4": {"fastest_at_400_°C": "SiH4 → SiH2 + H2", "doubts": ["This molecule is one of the check's. At 837 °C and high pressure, ωB97M-V's rate for single molecules is 7.4 times too slow."], "log10 of the calculated channels' forward rate per second at 200, 300 and 400 °C": {"ωB97M-V": [-13.9, -9.4, -6.3], "PBE0-D3(BJ)": [-14.8, -10.2, -6.9], "r²SCAN-D4": [-15.2, -10.5, -7.2], "ωB97M(2)": [-14.9, -10.2, -7.0], "CCSD(T)": [-14.4, -9.8, -6.7]}}}}, "simulated_growth": {"about": "Simulated every 25 °C. Growth is the metal's atoms a nm² in the last cycle, and counts from 0.15. It's unlimited, as in chemical vapour deposition, if it's over 30 or if a dose of the precursor by itself still deposits over a quarter as much after 200 to 1,900 s of it, on the shared steps, which lack any traps or routes that this cycle's add. That deposit may then still be changing, by tenfold or more. What one reactant deposits otherwise is named at about that share, and etching is a net loss of the metal. Such rates assume an endless supply of gas. Self-limited growth needn't be saturated, since the cycle may clear the residues that stop a reactant by itself. A window is where growth is self-limited, the metal's share of the deposit is within 9 at.% of the film's, the precursor doesn't go on depositing with its residues, and no foreign solid is named. One is named only if it's favoured at the end of every dose (in unlimited growth, of the precursor's), among the elements and the incomplete set of compounds, nearly all binary, that were calculated. The face also has to hold over one atom a nm² of each of its foreign elements, even if only in whole ligands, so a solid may be favoured within a window too. Of several, the one that gains most for each of its atoms is named, though another may be more stable. Where the cycles swing, and no solid passes that test in all of them, one that passes it in over half of them is named. All four functionals put every checked deposition from a halide, a carbonyl or RuO4 too far uphill, by about half of its enthalpy's mean size, so a lack of growth, or etching, may be false even where they agree.", "doubt": "In the model all sites are alike, and each fragment and top has the best place that was found, so on this face every site can act as the step's edge, and the terraces have no paths of their own. MoO3 or MoOCl3 or SiO leaves as fast as its vapour pressure in the model allows at 550 to 650 °C in rev-vdW-DF2; 50 and 550 to 650 °C in optB88-vdW; 300 and 425 to 500 °C in RPBE. That rate is an upper bound, and the pressure can be several powers of ten off, so any etching, onset or end of growth there is unsure. At 275 to 300 °C in RPBE the cycles don't settle, but swing, and their mean is given. Such swings need the model's uniform layer, and may not be real. Up to 400 °C the film is etched as MoOCl3 in only some functionals (50 to 150 and 325 to 400 °C in RPBE), so that may be their error. Near or below the simulated amounts of O*, DFT's layers rebuild the face or react, so their saturation is unsure, and a real face may go on reacting.", "rev-vdW-DF2": {"outcomes": {"50 to 500 °C": "no growth of Mo, with solid SiO2 favoured", "525 to 575 °C": "no growth of Mo, with solid MoO2 favoured", "600 °C": "no growth of Mo, with solid SiO2 favoured", "625 °C": "no growth of Mo, with solid MoO2 favoured", "650 °C": "etching"}, "°C": [100, 150, 200, 250, 300, 350, 400], "Mo in a cycle": [0, 0, 0, 0, 0, 0, 0], "Mo from the precursor alone": [0, 0, 0, 0, 0, 0, 0], "where_the_layer_swings_from_cycle_to_cycle_so_that_the_last_ones'_mean_is_given": "525 to 575 °C", "at_400_°C_where_the_cycles_give_no_growth": {"left_on_each_nm2": {"O*": 22, "Si*": 7.0, "SiO*": 3.5}}}, "r²SCAN+rVV10": {"outcomes": {"50 to 650 °C": "no growth of Mo, with solid SiO2 favoured"}, "°C": [100, 150, 200, 250, 300, 350, 400], "Mo in a cycle": [0, 0, 0, 0, 0, 0, 0], "Mo from the precursor alone": [0, 0, 0, 0, 0, 0, 0], "at_400_°C_where_the_cycles_give_no_growth": {"left_on_each_nm2": {"O*": 22, "Si*": 16, "SiCl*": 0.19}}}, "optB88-vdW": {"outcomes": {"50 °C": "self-limited growth, with solid SiO2 favoured", "75 °C": "no growth of Mo", "100 to 550 °C": "no growth of Mo, with solid SiO2 favoured", "575 to 650 °C": "etching, with solid SiO2 favoured"}, "°C": [100, 150, 200, 250, 300, 350, 400], "Mo in a cycle": [-0.035, 0, 0, 0, 0, 0, 0], "Mo from the precursor alone": [0, 0, 0, 0, 0, 0, 0], "where_the_layer_swings_from_cycle_to_cycle_so_that_the_last_ones'_mean_is_given": "550 °C"}, "RPBE": {"outcomes": {"50 to 150 °C": "etching, with solid SiO2 favoured", "175 to 250 °C": "self-limited growth, with solid SiO2 favoured", "275 °C": "no growth of Mo, with solid SiO2 favoured", "300 °C": "self-limited growth, with solid SiO2 favoured", "325 °C": "etching, with solid SiO2 favoured", "350 to 650 °C": "etching"}, "°C": [100, 150, 200, 250, 300, 350, 400], "Mo in a cycle": [-2.9, -0.99, 2.3, 1.5, 0.17, -33000, -32000], "Mo from the precursor alone": [0, 0, 0, 0, 0, -33000, -32000], "where_the_layer_swings_from_cycle_to_cycle_so_that_the_last_ones'_mean_is_given": "275 to 300 °C"}, "rev-vdW-DF2, if every adsorbate crowds every other": {"50 to 100 °C": "no growth of Mo, with solid MoCl2 favoured", "125 to 625 °C": "no growth of Mo, with solid MoO2 favoured", "650 °C": "etching"}, "rev-vdW-DF2, if a metal atom can join or leave the film with one halogen, as at a kink": {"50 to 500 °C": "no growth of Mo, with solid SiO2 favoured", "525 to 575 °C": "no growth of Mo, with solid MoO2 favoured", "600 to 650 °C": "etching"}}, "one_simulated_cycle": {"about": "Cycle 100 of rev-vdW-DF2's simulation at 400 °C, on each nm². Only the largest amounts are given.", "doses": [{"dose": "MoOCl4", "gases_given_off_less_taken_up": {}, "left_after_its_purge": {"O*": 22, "Si*": 7.0, "SiO*": 3.5}}, {"dose": "SiH4", "gases_given_off_less_taken_up": {}, "left_after_its_purge": {"O*": 22, "Si*": 7.0, "SiO*": 3.5}}]}, "simulated_window_up_to_400_°C": {"rev-vdW-DF2": "none", "r²SCAN+rVV10": "none", "optB88-vdW": "none", "RPBE": "none", "agreement": "No functional has one.", "rev-vdW-DF2, if every adsorbate crowds every other": "none", "rev-vdW-DF2, if a metal atom can join or leave the film with one halogen, as at a kink": "none", "self-limited growth, without the window's other conditions": {"rev-vdW-DF2": "none", "r²SCAN+rVV10": "none", "optB88-vdW": "50 °C", "RPBE": "175 to 250 and 300 °C"}}}